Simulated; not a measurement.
{"molecule": "Fe(CO)4(N2)", "what": "The cross section and rate for the ionisation of tetracarbonyl(dinitrogen)iron by electrons, with its polarisability, in the gas", "formula": "C4FeN2O4", "ligands": {"CO": "carbonyl", "N2": "dinitrogen"}, "about": "Each species is calculated as one molecule in vacuum, in its lowest form found. Molecules are chosen to fill series, and some have never been made.", "series": ["The ions of M(CO)4(N2), in the gas", "The ions of Fe(CO)4L (L neutral), in the gas"], "method": {"structure": "The lowest form found of the neutral, a singlet, from starts that the learned potential OrbMol-v2 proposed. It was relaxed in ωB97X-D3(BJ), in PySCF.", "cross_section": "The binary-encounter-Bethe (BEB) model of Kim and Rudd (Phys. Rev. A 50, 3954), a formula with no fitted constant, on the binding and kinetic energies of Hartree–Fock orbitals from PySCF 2.15.1. Those are in def2-TZVP. The level with the largest share (96%) of the orbital that ωB97X-D3(BJ)'s ion lacks is moved to ωB97M-V's vertical ionisation energy, as is any that lies above that, and the others keep Hartree–Fock's energies, which are often too deep. The rates depend strongly on those levels, so they're rougher than the peak. It's the total over all the ions that a collision gives, but leaves out excitation followed by autoionisation. Orbitals of like energies are listed together. Atoms beyond Ne have that basis uncontracted, and SBKJC core potentials, after Huo and Kim (Chem. Phys. Lett. 319, 576). Ionisation from those cores is left out.", "on_G₀W₀'s_levels": "The same sum, on ωB97X-D3(BJ)'s orbitals in that basis, with their binding energies from PySCF's G₀W₀ (density-fitted, by analytic continuation), and with no level moved. Each estimates a band of the photoelectron spectrum, without spin–orbit coupling, though beyond about 20 eV a real band often breaks up into satellites. Levels that DFT puts deeper than 40 eV only keep DFT's energies, and are marked so. A level's make-up is Löwdin's, in the free atoms' orbitals.", "dipole_and_polarisability": "ωB97M-V without its VV10 term, in PySCF, with all electrons in x2c-TZVPPall and diffuse functions. The polarisability is the electronic part alone, from the dipole in small static fields."}, "checks_against_measurements": ["On 1 measured peak cross section of a transition metal's compound, BEB on Hartree–Fock's levels is off by 0.30 Å² (2.0%), but that is too few to judge. BEB on G₀W₀'s levels is off by 9.7%.", "The rates, and the cross sections away from the peak, aren't checked.", "On 23 measured first photoelectron bands of transition metals' compounds (mostly closed shells), G₀W₀ is off by a mean of 0.25 eV (2.6%) and at most 0.7 eV, which passes the limit of 5% that was set beforehand. Their deeper levels aren't checked.", "On 16 measured polarisabilities (of hydrides, halides, three metallocenes and OsO4), ωB97M-V is off by a mean of 0.31 Å³ (3.6%), which passes the limit of 6% that was set beforehand, as do its trends. It had no case like this one, so this counts as unchecked."], "doubts": ["Some of these results are doubtful; see the notes after them."], "vertical_ionisation_energy_eV": {"ωB97M-V": 7.89, "PBE0-D3(BJ)": 8.15, "r²SCAN-D4": 8.46, "B2GP-PLYP-D3(BJ)": 9.48}, "Hartree–Fock_orbitals_[binding_eV,kinetic_eV,electrons]": [[9.0, 107.7, 4, "moved to the ionisation energy"], [13.0, 158.7, 4], [16.2, 59.1, 2], [16.8, 60.6, 4], [17.2, 54.3, 8], [17.6, 55.7, 4], [18.2, 53.9, 4], [18.6, 47.6, 4], [18.8, 53.4, 2], [19.6, 56.3, 2], [21.8, 70.5, 6], [22.5, 64.3, 2], [24.2, 54.9, 2], [41.1, 77.7, 8], [41.5, 69.8, 2], [74.1, 103.8, 6], [114.6, 56.4, 2], [309.6, 436.2, 8], [428.1, 602.0, 4], [562.0, 794.4, 8]], "BEB_cross_section_Å²": {"8 eV": 0.0191, "10 eV": 0.398, "12 eV": 0.765, "15 eV": 1.32, "20 eV": 2.99, "30 eV": 7.77, "50 eV": 12.9, "70 eV": 14.9, "100 eV": 15.7, "200 eV": 14.0, "500 eV": 9.11, "1000 eV": 5.76}, "its_peak": {"eV": 104, "Å²": 15.7}, "BEB_rate_coefficient_for_Maxwellian_electrons_m³_per_s": {"kT = 2 eV": {"value": 4.1e-16, "with_the_methods'_highest_and_lowest_ionisation_energies": [1.6e-16, 4.1e-16]}, "kT = 3 eV": {"value": 2.4e-15, "with_the_methods'_highest_and_lowest_ionisation_energies": [1.3e-15, 2.4e-15]}, "kT = 5 eV": {"value": 1.4e-14, "with_the_methods'_highest_and_lowest_ionisation_energies": [1e-14, 1.4e-14]}, "kT = 10 eV": {"value": 7.9e-14, "with_the_methods'_highest_and_lowest_ionisation_energies": [6.9e-14, 7.9e-14]}}, "on_G₀W₀'s_levels": {"G₀W₀_levels_[binding_eV,kinetic_eV,electrons,make-up]": [[8.0, 116.8, 4, "55% Fe 3d"], [9.4, 149.2, 4, "78% Fe 3d"], [14.7, 66.3, 6, "32% O 2p, 26% C 2s"], [15.5, 63.6, 2, "31% O 2p"], [15.8, 56.0, 10, "65% O 2p, 28% C 2p"], [16.5, 53.0, 4, "55% O 2p, 34% C 2p"], [16.5, 53.9, 2, "32% N 2p, 25% O 2p"], [17.0, 58.8, 2, "40% O 2p"], [17.3, 48.3, 4, "80% N 2p"], [18.9, 71.0, 6, "51% O 2p"], [19.5, 63.2, 2, "26% O 2p, 20% C 2s"], [20.8, 53.8, 2, "31% N 2p, 28% N 2s"], [34.9, 78.8, 8, "57% O 2s"], [35.3, 71.0, 2, "68% N 2s, 28% N 2p"], [63.9, 103.5, 6, "99% Fe 3p", "DFT's"], [99.3, 56.1, 2, "95% Fe 3s", "DFT's"], [283.2, 435.4, 8, "99% C 1s", "DFT's"], [396.1, 601.2, 4, "100% N 1s", "DFT's"], [525.3, 793.7, 8, "100% O 1s", "DFT's"]], "BEB_cross_section_Å²": {"8 eV": 0.000692, "10 eV": 0.402, "12 eV": 0.939, "15 eV": 1.68, "20 eV": 4.52, "30 eV": 10.2, "50 eV": 15.9, "70 eV": 18.0, "100 eV": 18.6, "200 eV": 16.4, "500 eV": 10.5, "1000 eV": 6.65}, "its_peak": {"eV": 98, "Å²": 18.6}, "BEB_rate_coefficient_for_Maxwellian_electrons_m³_per_s": {"kT = 2 eV": 4.9e-16, "kT = 3 eV": 3.1e-15, "kT = 5 eV": 1.9e-14, "kT = 10 eV": 1e-13}, "agreement": "Its first level, at 7.99 eV, is 1% above ωB97M-V's vertical ionisation energy without its spin–orbit shift. Its peak is 19% above that on Hartree–Fock's levels, and its rate at kT = 3 eV is 29% above theirs."}, "in_ωB97M-V": {"dipole_moment_D": 1.14, "mean_polarisability_Å³": 15.5}, "atoms_in_ωB97X-D3(BJ)_Å": "Fe 0.000 0.000 0.000; C -0.489 1.253 1.222; O -0.769 2.039 1.998; C 0.649 0.517 -1.617; O 1.081 0.844 -2.619; C -0.100 -1.765 0.420; O -0.137 -2.870 0.694; C 1.663 0.039 0.656; O 2.721 0.062 1.073; N -1.792 -0.044 -0.709; N -2.809 -0.070 -1.112", "notes_on_the_results": {"doubts": ["The double hybrid lies 1.01 eV outside the other functionals' range for the vertical ionisation energy. Either side may be wrong, as where one determinant describes a species badly."]}, "run_times": ["ωB97X-D3(BJ) relaxations of a neutral species, with its vibrations, and its single points in four functionals and with spin–orbit coupling, and its ions at that structure, its Hartree–Fock orbitals and its dipole in small fields, in PySCF (11 atoms): 2,271 s on 8 vCPUs (AMD EPYC).", "ωB97X-D3(BJ) single points of a neutral and its cation, with the neutral's Hartree–Fock orbitals and G0W0 levels, in PySCF (11 atoms): 297 s on 8 vCPUs (AMD EPYC)."]}